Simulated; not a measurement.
{"formula": "HfTiO4", "space_group": "P2_12_12", "property": "spin–orbit splittings at the band edges", "method": {"name": "r²SCAN with spin–orbit coupling", "program": "dft", "known_error": "In our tests on 11 semiconductors with no atom heavier than tellurium, r²SCAN's split-off energies were typically 5% under the measured ones (in Carrier and Wei, arXiv:cond-mat/0403409), while its gaps are usually too narrow, and its spin splittings have had only one test against measurement (Sakano et al., arXiv:1205.3005)."}, "notes": ["The bands, and so the gap, were made self-consistent with spin–orbit coupling, with no atom moved.", "The remaining notes are on the crystal's structure and ground state.", "In a wide-gap oxide of Ti, V, Nb, Ta, Mo or W, the gap in r²SCAN is typically 0 to 15% below the measured edge of absorption, by our tests."], "structure": {"cell": {"a": 4.707, "b": 5.083, "c": 5.635}, "sites": [["Hf", "2a", 0, 0, 0.0805], ["Ti", "2b", 0, 0.5, 0.4276], ["O", "4c", 0.2192, 0.3393, 0.147], ["O", "4c", 0.2358, 0.8246, 0.3748]], "relaxed_in": "r²SCAN", "starting_structure": "a calculated one from the Materials Project"}, "values": {"r²SCAN_gap_without_the_coupling_eV": 3.1, "r²SCAN_gap_with_the_coupling_eV": 3.1, "valence_top_at": "Γ", "conduction_bottom_at": "Γ", "valence_spin_splitting_meV": 0, "valence_spin_splitting_coefficient_α_eV_Å": "under 0.05", "conduction_spin_splitting_meV": 0, "conduction_spin_splitting_coefficient_α_eV_Å": "under 0.05"}, "measured": ["Measured on HfTiO4 (orthorhombic, Pbcn): optical gap 3.42 eV (film, annealed, indirect allowed transition, XPS Hf:Ti 0.38:0.62, optical absorption).", "Measured on HfTiO4 (orthorhombic, Pbcn): optical gap 3.42 eV (nanostructure, nanocrystalline sputtered film, allowed indirect transition, optical transmission)."], "ground_state": {"method": "r²SCAN", "program": "dft", "energy_above_hull_meV_per_atom": 44, "magnetic_order": "none"}, "notes_on_the_results": {"notes": ["Without the coupling, neither edge is a threefold level that lies clear of the other bands, so no split-off energy is given.", "Spins at the valence edge: the band's two branches lie within 1 meV of each other. Near Γ they have no splitting that is linear in k, or one with a coefficient under 0.05 eV Å.", "Spins at the conduction edge: the band's two branches lie within 1 meV of each other. Near Γ they have no splitting that is linear in k, or one with a coefficient under 0.05 eV Å.", "The remaining notes are on the crystal's structure and ground state.", "Another structure of this formula, one from the Materials Project in space group P1, lies 15 meV per atom below the crystal."]}, "run_times": {"this_property": ["r²SCAN+SOC single point with band energies (12 atoms, 72 k-points, with a search for the band edges over many further k-points): 25 s on 16 vCPUs (AMD EPYC)."]}}